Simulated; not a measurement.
{"formula": "NaReO4", "space_group": "I4_1/a", "property": "effective masses", "method": {"name": "r²SCAN without spin–orbit coupling or phonons, as the bare bands' conductivity masses, averaged over each edge's carriers at 300 K", "program": "The DFT code and BoltzTraP2 26.3.1"}, "notes": ["A carrier's mass is the harmonic mean over directions.", "The distance to the next band is the least at one k-point, among the states within 0.1 eV of the edge.", "Spin–orbit coupling on its heavy atoms can change the masses markedly.", "The remaining notes are on the crystal's structure and ground state.", "The gap in r²SCAN is typically 20 to 30% too narrow, by our tests."], "caution": "Some of these results are doubtful; see the notes after them.", "structure": {"origin_choice": 2, "cell": {"a": 5.345, "c": 11.575}, "sites": [["Na", "4a", 0, 0.25, 0.125], ["Re", "4b", 0, 0.25, 0.625], ["O", "16f", 0.1351, 0.0188, 0.7094]], "relaxed_in": "r²SCAN", "starting_structure": "a calculated one from the Materials Project"}, "values": {"electron_mass_mₑ": 3.1, "electron_masses_by_direction_mₑ": {"in the ab plane": 2.5, "along c": 5.8}, "electron_density_of_states_mass_mₑ": 3.3, "effective_density_of_conduction_states_at_300_K_per_cm3": 1.5e+20, "conduction_bottom_at": "Γ", "distance_to_the_next_conduction_band_eV": 0.24, "hole_mass_mₑ": 4.5, "hole_masses_by_direction_mₑ": {"in the ab plane": 3.9, "along c": 6.7}, "hole_density_of_states_mass_mₑ": 7.6, "effective_density_of_valence_states_at_300_K_per_cm3": 5.3e+20, "valence_top_at": "Γ", "distance_to_the_next_valence_band_eV": 0.0}, "ground_state": {"method": "r²SCAN", "program": "dft", "energy_above_hull_meV_per_atom": 0, "magnetic_order": "none"}, "notes_on_the_results": {"notes": ["Two bands meet at the valence top."], "on_the_method": {"known_error": "We have no test on bands as narrow as its electrons' and holes', whose masses depend strongly on the functional, and whose real carriers often hop as small polarons."}}, "run_times": {"this_property": ["r²SCAN single point with band energies, 2 runs (12 atoms, 75 k-points): 6 s (bands at 1 k-point) and 7 s (bands at 67 k-points) on 4 vCPUs (AMD EPYC).", "r²SCAN single point with band energies, 4 runs (12 atoms, 75 k-points): from 5 s (bands at 195 k-points) to 10 s (bands at 320 k-points) on 16 vCPUs (AMD EPYC), summing to 34 s.", "BoltzTraP2, band interpolation and Boltzmann transport (12 atoms, 8 bands, 513 irreducible k-points): 9 s on 4 vCPUs (Intel Xeon).", "Together these used 11 vCPU-minutes."]}}